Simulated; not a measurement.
{"formula": "ZnNi2IrO6", "space_group": "R3", "property": "infrared spectrum", "method": {"name": "r²SCAN+U (U = 2.4 eV on Ni), from the harmonic vibrations at Γ and the Born charges, with those charges from Berry phases, and with the electronic permittivity in HSE06", "program": "dft", "known_error": "In our tests of r²SCAN on 200 measured infrared and Raman lines of 41 crystals, half of the frequencies were within 1.6% and nine in ten within 7%, soft ones worst, but no intensity was compared with a measurement; none of those tests was on a magnet."}, "notes": ["In our tests HSE06's electronic permittivity was 5% below the measured one in MnO, and 7 to 25% below PBEsol+U's in four oxides.", "By symmetry, the optical modes are 9A + 9E, seen in both Raman and infrared spectra.", "Only a few kinds of bond are examined in naming a mode's motion, so it may also stretch others.", "The lines are at their harmonic, transverse frequencies. Stability away from Γ wasn't calculated. Intensities are areas, averaged over directions and for a mole of the formula as it's written. A relative one has the largest as 100. Brackets give the direction of the field that is absorbed. Only the main shares of the kinetic energy are given.", "The values leave out spin–orbit coupling.", "The remaining notes are on the crystal's structure and ground state.", "The magnetic orders were compared without spin–orbit coupling, which is strong on Ir, and can change which is lowest.", "r²SCAN+U can choose the wrong magnetic order, or give one to a crystal that really has none."], "caution": "The crystal's structure or ground state is in some doubt; see the notes after the results.", "values": {"infrared_active_lines": 18, "strongest_line_cm-1": 485, "its_intensity_km_per_mol": 4027, "total_intensity_km_per_mol": 10807, "highest_polar_longitudinal_frequency_cm-1": 688, "lines": [{"frequency_cm-1": 124, "symmetry": "A (∥ c)", "relative_intensity": 4, "raman_active": true, "kinetic_energy": "Zn 75%"}, {"frequency_cm-1": 182, "symmetry": "E (⊥ c)", "relative_intensity": 6, "raman_active": true, "kinetic_energy": "Zn 73%"}, {"frequency_cm-1": 188, "symmetry": "A (∥ c)", "relative_intensity": 4, "raman_active": true, "kinetic_energy": "Ni 69%, Ir 18%"}, {"frequency_cm-1": 220, "symmetry": "E (⊥ c)", "relative_intensity": 2, "raman_active": true, "kinetic_energy": "Ni 76%, Ir 17%"}, {"frequency_cm-1": 251, "symmetry": "E (⊥ c)", "relative_intensity": 2, "raman_active": true, "kinetic_energy": "Ni 52%, O 36%"}, {"frequency_cm-1": 265, "symmetry": "A (∥ c)", "relative_intensity": 9, "raman_active": true, "kinetic_energy": "Ni 77%"}, {"frequency_cm-1": 302, "symmetry": "E (⊥ c)", "relative_intensity": 2, "raman_active": true, "kinetic_energy": "O 64%, Ni 24%"}, {"frequency_cm-1": 335, "symmetry": "A (∥ c)", "relative_intensity": 7, "raman_active": true, "kinetic_energy": "O 73%"}, {"frequency_cm-1": 352, "symmetry": "E (⊥ c)", "relative_intensity": 14, "raman_active": true, "kinetic_energy": "O 93%"}, {"frequency_cm-1": 421, "symmetry": "A (∥ c)", "relative_intensity": 4, "raman_active": true, "kinetic_energy": "O 98%"}, {"frequency_cm-1": 430, "symmetry": "E (⊥ c)", "relative_intensity": 1, "raman_active": true, "kinetic_energy": "O 93%"}, {"frequency_cm-1": 444, "symmetry": "A (∥ c)", "relative_intensity": 9, "raman_active": true, "kinetic_energy": "O 92%"}, {"frequency_cm-1": 485, "symmetry": "E (⊥ c)", "relative_intensity": 100, "raman_active": true, "kinetic_energy": "O 87%"}, {"frequency_cm-1": 504, "symmetry": "A (∥ c)", "relative_intensity": 12, "raman_active": true, "kinetic_energy": "O 97%"}, {"frequency_cm-1": 557, "symmetry": "E (⊥ c)", "relative_intensity": 20, "raman_active": true, "kinetic_energy": "O 97%", "motion": "stretches Ir–O and Zn–O"}, {"frequency_cm-1": 582, "symmetry": "A (∥ c)", "relative_intensity": 27, "raman_active": true, "kinetic_energy": "O 94%", "motion": "stretches Ir–O"}, {"frequency_cm-1": 609, "symmetry": "E (⊥ c)", "relative_intensity": 44, "raman_active": true, "kinetic_energy": "O 95%", "motion": "stretches Ir–O"}, {"frequency_cm-1": 687, "symmetry": "A (∥ c)", "relative_intensity": 0, "raman_active": true, "kinetic_energy": "O 100%", "motion": "stretches Ir–O"}]}, "structure": {"cell": {"a": 5.088, "c": 13.686}, "sites": [["Zn", "3a", 0, 0, 0], ["Ni", "3a", 0, 0, 0.211], ["Ni", "3a", 0, 0, 0.7186], ["Ir", "3a", 0, 0, 0.5181], ["O", "9b", 0.0068, 0.3568, 0.7834], ["O", "9b", 0.0413, 0.6736, 0.2787]], "relaxed_in": "r²SCAN+U (U = 2.4 eV on Ni)", "starting_structure": "a calculated one from the Alexandria database"}, "ground_state": {"method": "r²SCAN+U", "program": "dft", "energy_above_hull_meV_per_atom": 50, "magnetic_order": "ferrimagnetic"}, "notes_on_the_results": {"notes": ["The Born charges, as means over directions and each element's atoms, are 3.02 for Zn, 2.14 for Ni, 7.57 for Ir and −2.48 for O. A line's dipole needn't follow from the mean Born charges, since their principal values run from 0.98 to 3.23 for Ni and from −4.49 to −1.16 for O.", "The remaining notes are on the crystal's structure and ground state.", "The crystal has moments on Ir, which has no U, and in our tests on such compounds so narrow a gap in r²SCAN+U was typically a seventh of HSE06's."]}, "run_times": {"this_property": ["r²SCAN+U finite-difference Γ-point phonons with their ground state (10 atoms, 432 k-points, spin-polarised): 3.8 min on 16 vCPUs (AMD EPYC).", "r²SCAN+U single point with Berry-phase polarisation, 21 runs (10 atoms, 8×8×8 k-mesh, spin-polarised): 7 to 28 s each on 16 vCPUs (AMD EPYC), summing to 6.5 min.", "HSE06 single point (10 atoms, 98 k-points, spin-polarised): 60 s on 16 vCPUs (AMD EPYC).", "HSE06 DFPT permittivity and Born charges with their ground state (10 atoms, 98 k-points, further k-points of its own for the field's response, spin-polarised): 2.8 min on 32 vCPUs (AMD EPYC).", "Together these used 4.5 vCPU-hours."]}}